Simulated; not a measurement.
{"formula": "RbLaMgCl6", "space_group": "P-31c", "property": "relaxed structure and formation energy", "method": {"name": "r²SCAN+rVV10", "program": "dft"}, "notes": ["A learned potential took the relaxation's first steps, and DFT finished it. No distortion of lower symmetry was looked for, except any that an order of spins or orbitals brings, so the crystal may be unstable against one.", "The hull is built from a list of measured and predicted phases of these elements, in the same method. Most of those were relaxed by a learned potential and then loosely by DFT, which in a few left the potential's cell as it was.", "The formation energy is relative to bcc Rb, double hcp La, hcp Mg and Cl₂ molecules.", "Our list of phases has no other structure of this formula, so none was compared.", "The gap of a halide in r²SCAN+rVV10 is typically 25 to 35% too narrow, by our tests."], "values": {"formation_energy_eV_per_atom": -2.475, "energy_above_hull_meV_per_atom": 83, "cohesive_energy_eV_per_atom": 4.11, "band_gap_eV": 5.25, "gap_is_direct": true, "least_direct_gap_eV": 5.25, "density_g_per_cm3": 2.68, "volume_Å3_per_atom": 31.77, "magnetic_order": "none", "dimensions_of_bonding": 3, "is_polar": false, "nearest_neighbours_Å": {"Mg–Cl": 2.52, "La–Cl": 2.79, "Rb–Cl": 3.23}, "neighbours": {"Rb": "6 Cl at 3.23 Å [RbCl₆ octahedron]", "La": "6 Cl at 2.79 Å [LaCl₆ octahedron, angles 76 to 96°]", "Mg": "6 Cl at 2.52 Å [MgCl₆ octahedron, angles 87 to 96°]", "Cl": "1 Mg at 2.52 Å, 1 La at 2.79 Å and 1 Rb at 3.23 Å"}, "lowest_mixture_of_other_formulas": [{"formula": "RbMgCl3", "space_group": "P6_3/mmc", "share_of_atoms": 0.556, "formation_energy_eV_per_atom": -2.307, "structure_is_from": "the Materials Project"}, {"formula": "LaCl3", "space_group": "P6_3/m", "share_of_atoms": 0.444, "formation_energy_eV_per_atom": -2.871, "structure_is_from": "the Materials Project"}], "energy_above_that_mixture_meV_per_atom": 83}, "structure": {"cell": {"a": 6.974, "c": 13.577}, "sites": [["Rb", "2b", 0, 0, 0], ["La", "2c", "1/3", "2/3", 0.25], ["Mg", "2d", "2/3", "1/3", 0.25], ["Cl", "12i", 0.0301, 0.3882, 0.6408]], "relaxed_in": "r²SCAN+rVV10", "before_relaxation": {"source": "a calculated one from the Alexandria database", "space_group": "P-31c", "cell": {"a": 7.032, "c": 14.347}, "sites": [["Rb", "2b", 0, 0, 0], ["La", "2c", "1/3", "2/3", 0.25], ["Mg", "2d", "2/3", "1/3", 0.25], ["Cl", "12i", 0.0278, 0.3868, 0.6463]]}}, "notes_on_the_results": {"notes": ["Through its 6 Cl, La shares edges with 3 Mg. Through its 6 Cl, Mg shares edges with 3 La. That count leaves out Rb.", "No moments survive from a start with parallel spins.", "The band gap is direct, at Γ."], "on_the_method": {"known_error": "On compounds with a large volume per atom in our tests, it missed measured formation enthalpies by 0.06 eV per atom and volumes by 1.7% on average. Its competing phases and elements may have used any of our builds. Put on one zero, their energies agreed within 0.13 meV per atom in nine of ten, but about one magnetic run in fifty ended in another state."}}, "run_times": {"relaxation_and_ground_state": ["The learned potential PET-MAD, first guess at the structure, which DFT may not use (18 atoms): 14 s on 4 vCPUs (Intel Xeon).", "r²SCAN+rVV10 single point, 2 runs (18 atoms): 5 s (75 k-points) and 13 s (32 k-points, spin-polarised) on 16 vCPUs.", "r²SCAN+rVV10 relaxation (18 atoms, 32 k-points, 6 steps): 23 s on 16 vCPUs (Intel Xeon).", "r²SCAN+rVV10 single point with band energies, 2 runs (18 atoms, 32 k-points): 13 s (bands at 28 k-points) and 13 s (bands at 24 k-points) on 16 vCPUs (Intel Xeon).", "Together these used 19 vCPU-minutes."]}}